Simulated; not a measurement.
{"formula": "BaScF5", "space_group": "C2/c", "property": "electric field gradients and quadrupole couplings", "method": {"name": "r²SCAN", "program": "dft", "known_error": "In our tests on 74 crystals, 83 quadrupole couplings of various elements lay typically 10% from the measured ones, and within 25% four times in five, though small ones can be far off."}, "notes": ["The gradients are for atoms at rest. Vzz is the tensor's principal value of largest size. A coupling is the size of eQVzz/h, for the isotope's tabulated quadrupole moment Q (Stone, IAEA, INDC(NDS)-0833, 2021). A site's number counts its element's sites in the structure's order.", "The remaining notes are on the crystal's structure and ground state.", "The gap of a halide in r²SCAN is typically 25 to 35% too narrow, by our tests."], "caution": "Some of these results are doubtful; see the notes after them.", "structure": {"cell": {"a": 4.478, "b": 15.321, "c": 5.557, "beta": 91.59}, "sites": [["Ba", "4e", 0, 0.1666, 0.25], ["Sc", "4e", 0, 0.4272, 0.25], ["F", "4e", 0, 0.8793, 0.25], ["F", "8f", 0.0099, 0.3236, 0.0133], ["F", "8f", 0.2283, 0.4751, 0.5822]], "relaxed_in": "r²SCAN", "starting_structure": "a guess, made by putting other elements into another crystal's structure, and relaxing or resizing it with learned potentials"}, "values": {"sites": {"Ba": {"Vzz_1e21_V_per_m2": -4.05, "asymmetry": 0.03, "isotope": "137Ba", "quadrupole_coupling_size_MHz": 23.1, "highest_NQR_line_MHz": 11.6}, "Sc": {"Vzz_1e21_V_per_m2": 3.91, "asymmetry": 0.92, "Vzz_axis": "at 65° to its shortest bond (to F)", "isotope": "45Sc", "quadrupole_coupling_size_MHz": 20.8, "highest_NQR_line_MHz": 4.06}, "F1": {"Vzz_1e21_V_per_m2": 5.87, "asymmetry": 0.36}, "F2": {"Vzz_1e21_V_per_m2": 3.31, "asymmetry": 0.51}, "F3": {"Vzz_1e21_V_per_m2": 4.47, "asymmetry": 0.8}}}, "ground_state": {"method": "r²SCAN", "program": "dft", "energy_above_hull_meV_per_atom": 32, "magnetic_order": "none"}, "notes_on_the_results": {"notes": ["Where the asymmetry is near 1, Vzz's sign and axis say little."]}, "run_times": {"this_property": ["r²SCAN single point with electric field gradients (14 atoms, 216 k-points): 20 s on 4 vCPUs (AMD EPYC)."]}}